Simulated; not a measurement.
{"formula": "Ti3Cu3O", "space_group": "Fd-3m", "property": "core-level shift in X-ray photoemission", "of": {"line": "Ti 2p", "reference": "titanium, in space group 194"}, "method": {"name": "r²SCAN without spin–orbit coupling, with a core electron lifted to the Fermi level on one atom in a supercell of 28 atoms, and the valence electrons relaxed (ΔSCF). Our own script subtracts the reference crystal's result", "program": "VASP 6.6.1", "known_error": "Our only tests on magnets were ten lines of Fe, Co, Ni, NiO, Co₃Sn₂S₂, CuBi₂O₄ and VN (to which r²SCAN gives moments), of which divalent Cu's lay 1.5 eV below the measured one, and the others from 0.7 below to 0.4 above, while in ionic oxides without moments most lines were about 1 eV too high."}, "notes": ["A positive shift is a higher binding energy than the reference's. The initial-state part is from the level's depth in the ground state, and the screening part is positive where the hole is screened less well than in the reference. Satellites, vibrations and surfaces are left out.", "The level's depth is from the crystal's own cell, and the screening part from two runs of the supercell with the same settings, with the hole and without. There the hole's atom is a species of its own, and the others may have softer PAW files.", "The reference was calculated at its measured structure.", "The remaining notes are on the crystal's structure and ground state.", "r²SCAN binds monovalent Cu in oxides too weakly against divalent Cu and the metal, by about 0.1 eV for each Cu atom in our test against measurement. So it makes Cu₂O unstable against CuO and Cu, though the real one is stable."], "caution": "The crystal's structure or ground state is in some doubt; see the notes after the results.", "values": {"binding_energy_from_the_fermi_level_eV": 454.09, "binding_energy_shift_eV": 0.29, "initial_state_part_eV": 0.38, "screening_part_eV": -0.09, "counted_from": "the Fermi level", "reference_counted_from": "the Fermi level"}, "structure": {"origin_choice": 2, "cell": {"a": 11.167}, "sites": [["Ti", "48f", 0.4389, 0.125, 0.125], ["Cu", "16c", 0, 0, 0], ["Cu", "32e", 0.2087, 0.2087, 0.2087], ["O", "16d", 0.5, 0.5, 0.5]], "relaxed_in": "r²SCAN", "starting_structure": "a measured one from the Crystallography Open Database"}, "ground_state": {"method": "r²SCAN", "program": "our DFT code", "energy_above_hull_meV_per_atom": 5, "magnetic_order": "ferromagnetic"}, "notes_on_the_results": {"notes": ["The spins were started in the crystal's ferromagnetic order. The reference, titanium, is calculated with no moments allowed, so any shift includes what the moments themselves do.", "The remaining notes are on the crystal's structure and ground state.", "DFT often gives a metal weak moments that the real one lacks, so this one's may not be real."]}, "run_times": {"this_property": ["VASP, r²SCAN ground state with its core levels, 2 runs: 37 s (2 atoms, 6,776 k-points) and 21 min (28 atoms, 7×7×7 k-mesh, spin-polarised) on 16 vCPUs (AMD EPYC).", "VASP, r²SCAN ΔSCF core-level binding energy from a ground state and a core-hole run, 2 runs (4×4×4 k-mesh): 8.3 min (36 atoms) and 22 min (28 atoms, spin-polarised) on 16 vCPUs (AMD EPYC).", "Together these used 14 vCPU-hours.", "Its runs, timed or not, include those on its reference."]}}